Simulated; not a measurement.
{"formula": "NaLiHfBr6", "space_group": "P-31c", "property": "orbital make-up of the electronic states", "method": {"name": "r²SCAN+rVV10, with Löwdin's projections of the states", "program": "our DFT code", "known_error": "In our tests on 61 crystals, our DFT code and VASP agreed within 0.05 eV on a centre and 1 point on a share nine times in ten, but another choice of orbitals often changes a share by 10 to 60% of itself, and typically moves a centre by 0.1 eV, or by 0.3 for an early metal's d and 0.7 for a metal's p."}, "notes": ["Our DFT code projects the states on free atoms' orbitals, made orthogonal by Löwdin's method, and our own script averages over energy, so counts and shares are approximate.", "A shell's centre is the mean energy of the middle 80% of its filled states, over all its element's atoms, and its marks are the means around their 10% and 90% points. Its count includes its share of the bonds, so a formally empty shell has one too.", "Energies are from the valence-band top, and states are counted down to −17 eV. A shell may have gaps between its marks, so its centre is a mean and needn't be a level. Weight in a distant band can pull a mark far out, and the centre too.", "The shares of the highest filled and the lowest empty state are means over any states that are degenerate with them. Those within 0.3 eV can differ, since a flatter band nearby can outweigh that state.", "The rest of the states lies in shells that aren't named, such as most elements' outer s, or in no orbital, as between the atoms. Most metals' empty p shells aren't projected on, so their neighbours' counts and shares take in part of that weight.", "These states are calculated without spin–orbit coupling, which would split Br 4p and Hf 5d.", "The remaining notes are on the crystal's structure and ground state.", "The gap of a halide in r²SCAN+rVV10 is typically 25 to 35% too narrow, by our tests.", "With spin–orbit coupling a gap in r²SCAN+rVV10 is usually too narrow, so it needn't be nearer the real one than the gap without."], "structure": {"cell": {"a": 6.779, "c": 12.695}, "sites": [["Na", "2b", 0, 0, 0], ["Li", "2c", "1/3", "2/3", 0.25], ["Hf", "2d", "2/3", "1/3", 0.25], ["Br", "12i", 0.0102, 0.3609, 0.6315]], "relaxed_in": "r²SCAN+rVV10", "starting_structure": "a calculated one from the Alexandria database"}, "values": {"filled_shells": {"Hf 5d": {"electrons_per_atom": 2.5, "centre_eV": null, "lower_mark_eV": null, "upper_mark_eV": -1.4}, "Br 4p": {"electrons_per_atom": 5.5, "centre_eV": -1.46, "lower_mark_eV": -2.9, "upper_mark_eV": -0.3}}, "shares_within_0.3_eV_of_the_valence_band_top_percent": {"Br 4p": 99, "Hf 5d": 1, "the rest": 1}, "shares_within_0.3_eV_of_the_conduction_band_bottom_percent": {"Hf 5d": 77, "Br 4p": 17, "the rest": 7}, "shares_of_the_highest_filled_state_percent": {"Br 4p": 99}, "shares_of_the_lowest_empty_state_percent": {"Hf 5d": 78, "Br 4p": 15, "the rest": 8}}, "ground_state": {"method": "r²SCAN+rVV10", "program": "our DFT code", "energy_above_hull_meV_per_atom": 8, "magnetic_order": "none"}, "notes_on_the_results": {"notes": ["Part of Hf 5d lies far down, among the s bands, which pull its lower mark down to −11.6 eV, and can pull its centre too, which comes out at −3.09 eV, so neither is given as a value."]}, "run_times": {"this_property": ["Our DFT code, r²SCAN+rVV10 single point with density of states (18 atoms, 75 k-points, 500-point k-mesh for the density of states): 38 s on 16 vCPUs (Intel Xeon)."]}}